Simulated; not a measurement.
{"material": "amorphous Zr₀.₇Si₀.₃O₂ on GaN", "family": "amorphous insulators on GaN and silicon carbide", "design": {"channel": "GaN", "host": "Zr", "guest": "Si", "share": 0.3, "nitrogen": 0}, "what": "one cell of amorphous Zr₀.₇Si₀.₃O₂", "formula": "Zr24O68Si10", "method": "Quenched from the melt with the learned potential PET-MAD, which also gave the vibrations, and relaxed with its cell in r²SCAN (our DFT code). The gap with vibrations is from one snapshot, so its difference from the gap at rest is noisy. A gap is at Γ. It passes over one filled level for every 20 anions, and up to as many empty ones that are spread over fewer than ten atoms. The optical permittivity is from r²SCAN in VASP.", "check_against_measurements": {"summary": "Barriers for holes were compared with 18 photoemission values from three groups, mostly of simple oxides on GaN. A change of insulator within one group's values was 0.63 eV off, against 1.03 eV for predicting no change, but among the metal oxides alone it was hardly better than predicting no change. Barriers for electrons failed the same check (1.6 eV off, no better than no change), and oxynitrides, the interface's own dipole and the other properties are unchecked.", "properties": {"barrier for holes": {"bar": "missed, with an error in a change of 0.63 eV, where 0.5 was allowed and predicting no change gives 1.03", "least_change_taken_as_resolved": "0.65 eV"}}, "failed": {"barrier for electrons": "an error in a change of 1.63 eV, against a bar of 0.50 and 1.60 for predicting no change"}}, "known_limit": "Against 12 measured cases on GaN and SiC, ten of this method's conduction edges were within about 0.8 eV, as often high as low. MgO's was about 3 eV too low, and that of an oxide of Al and Ti 1.5 eV too high. So a change in the barrier for electrons between insulators was no better than predicting none.", "caveats": ["By our own rule, a cell is partly crystallised if its cations' strongest Bragg peak is over half a perfect crystal's. Glassy ones have 0.15 to 0.4 of it, and some lie between.", "The hybrid's gaps of these glasses can miss those of real films by about 2 eV either way. Silica's is 9.9 eV against a measured 8.9 (Afanas'ev and Stesmans, 2000), and MgO's barriers on GaN are 2.3 eV for holes and 0.1 for electrons, against a measured 1.2 and 2.8 (Supardan and colleagues, 2019)."], "quench_ps": 13.8, "partly_crystallised": false, "density_g_cm3": 4.268, "optical_permittivity_zz": 3.705, "gap_ev": {"r2scan": 4.266, "hse06": 5.399, "dielectric_dependent_pbe0": 6.365, "dielectric_dependent_pbe0_with_vibrations": 5.91}, "cations": {"Si": {"anions_around": 4.1, "median_bond_angstrom": 1.632}, "Zr": {"anions_around": 6.5, "median_bond_angstrom": 2.147}}, "largest_force_left_ev_angstrom": 0.046, "structure_from_learned_potential": {"lattice_angstrom": [[11.193, 0.0, 0.0], [0.0, 11.193, 0.0], [0.0, 0.0, 11.193]], "sites_fractional": [["O", 0.5917, 0.2191, 0.8996], ["Si", 0.5988, 0.5305, 0.3762], ["Zr", 0.4391, 0.2774, 0.9589], ["O", 0.9012, 0.7328, 0.6043], ["Si", 0.9787, 0.6539, 0.5098], ["O", 0.0909, 0.8768, 0.6781], ["O", 0.7335, 0.7144, 0.1515], ["Si", 0.818, 0.9501, 0.8957], ["O", 0.9675, 0.7276, 0.3871], ["O", 0.6706, 0.6446, 0.8805], ["Zr", 0.948, 0.0477, 0.2465], ["O", 0.2615, 0.7284, 0.2672], ["O", 0.5078, 0.4556, 0.0217], ["O", 0.7889, 0.0929, 0.8888], ["O", 0.0212, 0.9656, 0.4357], ["Zr", 0.5459, 0.797, 0.8792], ["O", 0.3368, 0.3351, 0.583], ["O", 0.9326, 0.5163, 0.4917], ["Zr", 0.7175, 0.1776, 0.0464], ["O", 0.8817, 0.8801, 0.7809], ["O", 0.6959, 0.8847, 0.931], ["Zr", 0.4237, 0.1009, 0.2062], ["O", 0.3577, 0.9429, 0.1233], ["O", 0.782, 0.3098, 0.7014], ["O", 0.4927, 0.8186, 0.5181], ["O", 0.6279, 0.2281, 0.3315], ["O", 0.0303, 0.202, 0.3251], ["O", 0.4687, 0.0581, 0.5269], ["O", 0.7618, 0.8821, 0.4804], ["O", 0.4891, 0.6191, 0.4132], ["Zr", 0.1827, 0.5787, 0.1848], ["Zr", 0.1998, 0.4685, 0.567], ["Zr", 0.5153, 0.6643, 0.6107], ["O", 0.5777, 0.488, 0.2342], ["O", 0.3353, 0.6028, 0.594], ["O", 0.3877, 0.2086, 0.3469], ["O", 0.1474, 0.5378, 0.0162], ["Zr", 0.1131, 0.8325, 0.3229], ["O", 0.1175, 0.6462, 0.5547], ["Zr", 0.6209, 0.9478, 0.5739], ["O", 0.9428, 0.4061, 0.1863], ["O", 0.0945, 0.3297, 0.5096], ["O", 0.1785, 0.9492, 0.9462], ["O", 0.5842, 0.829, 0.2929], ["O", 0.9506, 0.6946, 0.898], ["Zr", 0.5034, 0.2438, 0.4696], ["Si", 0.3936, 0.2877, 0.7071], ["O", 0.2618, 0.8481, 0.4732], ["O", 0.5158, 0.7136, 0.0289], ["Zr", 0.0632, 0.8454, 0.8514], ["Si", 0.3394, 0.9828, 0.4963], ["O", 0.9621, 0.3966, 0.943], ["Zr", 0.7996, 0.6841, 0.7538], ["Zr", 0.9171, 0.9378, 0.5928], ["O", 0.3469, 0.5084, 0.1982], ["Zr", 0.0532, 0.5304, 0.8644], ["O", 0.7624, 0.0171, 0.6665], ["O", 0.0519, 0.7156, 0.1678], ["Zr", 0.6452, 0.5898, 0.0475], ["Zr", 0.7506, 0.7821, 0.3263], ["O", 0.9247, 0.9104, 0.9899], ["O", 0.3331, 0.9399, 0.6575], ["O", 0.169, 0.7044, 0.8115], ["O", 0.5496, 0.0166, 0.74], ["Zr", 0.9001, 0.7464, 0.0836], ["Si", 0.4603, 0.4357, 0.1593], ["O", 0.242, 0.0877, 0.5051], ["O", 0.7489, 0.3552, 0.0535], ["Si", 0.7439, 0.199, 0.4126], ["O", 0.109, 0.9671, 0.2186], ["Zr", 0.2467, 0.7575, 0.6561], ["Si", 0.3053, 0.9898, 0.9993], ["O", 0.3321, 0.1353, 0.0207], ["Si", 0.8793, 0.4223, 0.0573], ["Zr", 0.788, 0.4438, 0.5924], ["Zr", 0.4215, 0.7883, 0.3415], ["O", 0.385, 0.9702, 0.3485], ["O", 0.8382, 0.5628, 0.0488], ["O", 0.4354, 0.2939, 0.1448], ["O", 0.8871, 0.5313, 0.7305], ["Zr", 0.6861, 0.1704, 0.7347], ["O", 0.8751, 0.875, 0.2273], ["O", 0.6692, 0.1588, 0.5341], ["Zr", 0.0819, 0.1456, 0.4946], ["O", 0.3743, 0.3708, 0.8227], ["O", 0.5975, 0.4207, 0.4715], ["O", 0.3993, 0.9508, 0.887], ["O", 0.8679, 0.1333, 0.1177], ["Si", 0.4061, 0.0194, 0.7549], ["O", 0.1301, 0.4941, 0.3357], ["O", 0.4233, 0.7352, 0.7527], ["O", 0.3537, 0.1551, 0.7656], ["O", 0.5804, 0.0988, 0.1252], ["O", 0.5309, 0.2664, 0.668], ["O", 0.8215, 0.0893, 0.3693], ["O", 0.8268, 0.3176, 0.4421], ["Zr", 0.9919, 0.3796, 0.355], ["O", 0.9804, 0.0996, 0.6275], ["O", 0.7209, 0.6071, 0.3832], ["O", 0.1442, 0.4601, 0.727], ["O", 0.6744, 0.5748, 0.6434], ["O", 0.6425, 0.7931, 0.696]]}, "structure_after_r2scan": {"lattice_angstrom": [[11.089, -0.219, -0.445], [-0.219, 11.127, 0.112], [-0.445, 0.112, 11.242]], "sites_fractional": [["O", 0.6182, 0.2402, 0.8865], ["Si", 0.5826, 0.5338, 0.3729], ["Zr", 0.4581, 0.2569, 0.966], ["O", 0.8958, 0.7337, 0.6056], ["Si", 0.9703, 0.6577, 0.5161], ["O", 0.0957, 0.8783, 0.6861], ["O", 0.7366, 0.6937, 0.163], ["Si", 0.8353, 0.9506, 0.8967], ["O", 0.955, 0.7339, 0.3926], ["O", 0.6705, 0.634, 0.8781], ["Zr", 0.9448, 0.0526, 0.2508], ["O", 0.2507, 0.7272, 0.2693], ["O", 0.5064, 0.4424, 0.0236], ["O", 0.7941, 0.0891, 0.8841], ["O", 0.0081, 0.9765, 0.4381], ["Zr", 0.5576, 0.7841, 0.8789], ["O", 0.3277, 0.3288, 0.5894], ["O", 0.9244, 0.5182, 0.4923], ["Zr", 0.7334, 0.1894, 0.0335], ["O", 0.886, 0.8847, 0.7805], ["O", 0.7264, 0.8645, 0.9427], ["Zr", 0.4319, 0.1184, 0.2194], ["O", 0.3973, 0.9266, 0.1399], ["O", 0.7921, 0.3152, 0.6831], ["O", 0.4819, 0.8252, 0.5043], ["O", 0.5854, 0.2027, 0.323], ["O", 0.0224, 0.2094, 0.3312], ["O", 0.4711, 0.0552, 0.5274], ["O", 0.757, 0.8867, 0.4792], ["O", 0.4793, 0.6241, 0.4043], ["Zr", 0.1608, 0.5705, 0.1919], ["Zr", 0.1951, 0.4699, 0.5689], ["Zr", 0.5076, 0.6685, 0.5994], ["O", 0.562, 0.4889, 0.2333], ["O", 0.3322, 0.6026, 0.5919], ["O", 0.3618, 0.2125, 0.3444], ["O", 0.1339, 0.5555, 0.0182], ["Zr", 0.1095, 0.8304, 0.3289], ["O", 0.1115, 0.6502, 0.5623], ["Zr", 0.6237, 0.9478, 0.573], ["O", 0.9878, 0.4387, 0.1844], ["O", 0.0761, 0.3275, 0.5208], ["O", 0.2074, 0.9126, 0.9617], ["O", 0.5897, 0.8321, 0.2837], ["O", 0.9483, 0.6946, 0.8931], ["Zr", 0.485, 0.2423, 0.4744], ["Si", 0.3993, 0.2829, 0.7122], ["O", 0.2428, 0.8513, 0.4812], ["O", 0.5249, 0.6984, 0.024], ["Zr", 0.0709, 0.8379, 0.8564], ["Si", 0.3373, 0.9765, 0.4993], ["O", 0.9555, 0.3958, 0.9438], ["Zr", 0.7976, 0.6821, 0.7545], ["Zr", 0.9195, 0.9417, 0.597], ["O", 0.3299, 0.5098, 0.1824], ["Zr", 0.0494, 0.5292, 0.8555], ["O", 0.7714, 0.0282, 0.6579], ["O", 0.0361, 0.7132, 0.1787], ["Zr", 0.651, 0.5719, 0.0476], ["Zr", 0.7546, 0.7809, 0.3269], ["O", 0.9514, 0.9163, 0.9893], ["O", 0.3417, 0.9351, 0.664], ["O", 0.1675, 0.6964, 0.8102], ["O", 0.5642, 0.0137, 0.744], ["Zr", 0.8901, 0.7548, 0.0808], ["Si", 0.4406, 0.4365, 0.1506], ["O", 0.2505, 0.088, 0.5143], ["O", 0.7672, 0.3632, 0.0816], ["Si", 0.7222, 0.1985, 0.3951], ["O", 0.1058, 0.9714, 0.2324], ["Zr", 0.2439, 0.7576, 0.6623], ["Si", 0.3354, 0.9674, 0.0117], ["O", 0.3426, 0.1139, 0.028], ["Si", 0.8971, 0.4354, 0.0617], ["Zr", 0.7733, 0.4512, 0.5754], ["Zr", 0.4209, 0.8042, 0.3141], ["O", 0.3692, 0.9728, 0.3497], ["O", 0.8442, 0.5694, 0.0428], ["O", 0.4058, 0.2941, 0.1404], ["O", 0.8827, 0.5335, 0.7261], ["Zr", 0.6966, 0.177, 0.7287], ["O", 0.8657, 0.8794, 0.2192], ["O", 0.6659, 0.169, 0.5242], ["Zr", 0.0897, 0.1456, 0.5016], ["O", 0.3905, 0.3605, 0.8277], ["O", 0.5815, 0.4157, 0.4626], ["O", 0.4247, 0.9424, 0.898], ["O", 0.8871, 0.1356, 0.1061], ["Si", 0.4221, 0.0119, 0.7642], ["O", 0.1359, 0.4952, 0.3699], ["O", 0.4278, 0.7331, 0.7498], ["O", 0.3716, 0.1462, 0.7775], ["O", 0.5759, 0.1455, 0.0954], ["O", 0.5315, 0.2646, 0.6641], ["O", 0.7957, 0.0976, 0.3399], ["O", 0.8027, 0.3264, 0.4121], ["Zr", 0.9852, 0.3817, 0.364], ["O", 0.997, 0.1003, 0.6343], ["O", 0.7125, 0.6043, 0.3947], ["O", 0.1418, 0.4603, 0.729], ["O", 0.6621, 0.5724, 0.6376], ["O", 0.6443, 0.7935, 0.6915]]}, "run_times": ["r²SCAN and HSE06 on the channel's crystal in our DFT code (4 atoms): 11 s on 16 vCPUs (Intel Xeon).", "melt, quench and vibrations of the glass with PET-MAD, 6 runs (102 atoms): 1,764 to 1,959 s each on 4 vCPUs (AMD EPYC).", "r²SCAN relaxation of the glass in our DFT code, 6 runs (102 atoms): 129 to 312 s each on 16 vCPUs (AMD EPYC, Intel Xeon).", "levels of the glass in our DFT code, once with HSE06 and twice with dielectric-dependent PBE0, 6 runs (102 atoms): 191 to 314 s each on 16 vCPUs (AMD EPYC, Intel Xeon).", "melt and quench of the insulator on the channel with PET-MAD, 10 runs (288 atoms): 679 to 1,667 s each on 16 vCPUs (AMD EPYC, Intel Xeon).", "r²SCAN relaxation of the stack in our DFT code, 10 runs (378 atoms): 365 to 804 s each on 16 vCPUs (AMD EPYC, Intel Xeon)."]}